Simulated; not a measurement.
{"formula": "SrP2O6", "space_group": "P-1", "property": "refractive index and optical absorption", "method": {"name": "r²SCAN by independent particles, moved to HSE06's gap, without excitons, local fields, phonons or spin–orbit coupling", "program": "dft", "known_error": "In our tests on 54 crystals with direct gaps over 1.2 eV, it missed the refractive index measured below the gap by 3% on average, while Abbe numbers were about a quarter too high, and absorption near the edge was often only half the measured."}, "notes": ["The onsets share the error of HSE06's gap. In our tests on 19 crystals other than halides to which it gave over 6 eV, HSE06 missed the measured gap, mostly an edge of absorption, by 0.65 eV on average, and was usually too narrow.", "The remaining notes are on the crystal's structure and ground state.", "The gap in r²SCAN is typically 20 to 30% too narrow, by our tests."], "caution": "The crystal's structure or ground state is in some doubt; see the notes after the results.", "values": {"refractive_index_at_long_wavelengths": 1.56, "electronic_permittivity": 2.45, "refractive_index_at_589_nm": 1.57, "refractive_index_at_589_nm_by_polarisation": {"at 55° from b": 1.56, "at 37° from c": 1.58, "at 22° from a": 1.59}, "birefringence_at_long_wavelengths": 0.032, "birefringence_at_589_nm": 0.033, "abbe_number": 81, "onset_of_direct_absorption_at_1_per_μm_eV": 7.82, "onset_above_band_gap_eV": 0.61, "onset_of_direct_absorption_at_10_per_μm_eV": 9.11, "direct_absorption_at_589_nm_per_μm": 0, "efficiency_of_an_ideal_solar_cell_0.5_μm_thick_by_direct_absorption_percent": 0.0}, "measured": ["Measured on Sr(PO3)2 (amorphous): refractive index 1.5591 (at 546.06 nm, melt-quenched glass).", "Measured on Sr(PO3)2 (amorphous): refractive index 1.5614 (at 546 nm).", "Measured on Sr(PO3)2 (amorphous): refractive index 1.5614 (at 546 nm, metaphosphate glass)."], "structure": {"cell": {"a": 5.726, "b": 7.207, "c": 7.432, "alpha": 110.71, "beta": 111.33, "gamma": 94.04}, "sites": [["Sr", "2i", 0.2009, 0.3289, 0.1754], ["P", "2i", 0.1952, 0.3221, 0.6815], ["P", "2i", 0.2472, 0.9408, 0.7233], ["O", "2i", 0.0592, 0.9668, 0.8216], ["O", "2i", 0.0934, 0.8047, 0.4722], ["O", "2i", 0.1749, 0.4571, 0.8793], ["O", "2i", 0.3155, 0.4146, 0.5763], ["O", "2i", 0.3504, 0.1548, 0.7253], ["O", "2i", 0.4707, 0.8558, 0.7978]], "relaxed_in": "r²SCAN", "starting_structure": "a calculated one from the Alexandria database"}, "ground_state": {"method": "r²SCAN", "program": "dft", "energy_above_hull_meV_per_atom": 34, "magnetic_order": "none"}, "notes_on_the_results": {"notes": ["Every transition is moved up by 1.15 eV, which makes the least direct gap 7.31 eV, as in HSE06. The band gap in HSE06 is 7.21 eV, and without phonons nothing is absorbed between the two.", "The transition across r²SCAN's least direct gap, at Γ, is weak: its Kane energy 2|p|²/m is 0.35 eV, as a mean over polarisations. The first transition at that point whose mean Kane energy is 1 eV or more lies 1.15 eV higher.", "Direct absorption that is under 1 per μm, but can still matter in a thick piece, begins at the least direct gap of 7.31 eV.", "Some polarisation reaches 1 per μm at 7.39 eV, and at 8.48 eV all of them do, a spread of 1.10 eV. The first polarisation lies at 53° from c and the last at 21° from b, 64° apart.", "Up to 14 eV, the mean ε₂, smoothed by 0.1 eV, has a peak of 3.4 at 11.3 eV.", "The remaining notes are on the crystal's structure and ground state.", "The crystal's relaxation moved far from the starting structure.", "The crystal lies 34 meV per atom above another structure of this formula, a measured one (COD 8104077) in space group P2_1/c."]}, "run_times": {"this_property": ["HSE06 single point with band energies (18 atoms, 36 k-points, bands at 6 k-points): 28 s on 16 vCPUs (Intel Xeon).", "r²SCAN single point with independent-particle optics (18 atoms, 80 k-points, 126 bands, k·p interpolation between the k-points): 26 s on 16 vCPUs (AMD EPYC).", "r²SCAN single point with independent-particle optics (18 atoms, 80 k-points, 1 k-point for the optics, 48 empty bands): 13 s on 16 vCPUs (AMD EPYC).", "Together these used 18 vCPU-minutes."]}}